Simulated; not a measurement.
{"material": "amorphous Al₈₀B₂₀ oxide", "nominal_atomic_percent": {"Al": 32.0, "B": 8.0, "O": 60.0}, "how_its_cells_were_made": "The learned potential PET-MAD-S 1.6 cooled 6 melts of about 100 atoms (starting temperature 3400 to 4000 K) at 93 to 110 K/ps, with its pressure corrected to DFT's, to 45% of their starting temperature, and then to 300 K in a few ps. VASP, in r²SCAN+rVV10 without spin, then relaxed each glass's atoms and volume at 0 K. Springs kept the hot anions from pairing. So fast a quench leaves more disorder than a real glass has, and the composition may really crystallise or unmix.", "cells": 6, "density": {"method": "The volume that VASP's r²SCAN+rVV10 gave after the learned potential's quench.", "known_error": "It was 4% from the measured density (root mean square) in 45 oxide glasses and dense films.", "g_per_cm3": 3.04}, "thermal_conductivity": {"method": "Calculated by the harmonic theory of Allen and Feldman, in r²SCAN+rVV10 without spin, by our plane-wave PAW DFT code. That relaxed each cell's atoms again at its volume, to 0.003 eV/Å, and found its force constants by perturbation theory, at 500 eV and Γ. They were interpolated to 4×4×4 wavevectors, with the long-ranged forces of the Born charges. A mode's diffusivity sums its couplings to the others by the heat flux, and we gave that sum's delta function a Gaussian's standard deviation of 1.6 meV, which is four spacings of the lower half of the modes. The modes have Bose–Einstein statistics, and the structure is frozen at every temperature. Anharmonicity, the long free paths of sound waves, any electrons' heat and a film's interfaces are left out.", "known_error": "It usually reads low, and it failed its check on films. For about 55 bulk oxide glasses at room temperature, it gave a median 0.8 of the measured value, and 0.65 to 1.1 for eight in ten. About a quarter of those were measured as diffusivities, which we multiplied by our own heat capacities. For 19 oxide and nitride films the median was 0.8 too, but that range was 0.5 to 1.6, and it predicted the changes between one laboratory's films no better than assuming none. In–Zn and In–Ga–Zn oxides read 0.45 to 0.75, and no oxide of Hf or Zr could be checked. Other temperatures are nearly unchecked, and the cold values can be much lower still, as Si₃N₄'s was at 100 K.", "numerical_tests": "In tests on three to fourteen oxide cells each, other k-points, a higher cutoff or HSE06 moved the value at 300 K by under 2%. Twice the atoms moved Al₂O₃'s by 2%, and SiO₂'s by −1 ± 8%. VASP's force constants, with our own sum, agreed within 3% in two cells.", "cautions": ["Some of these results are doubtful; see the notes after them."], "at_300_k_w_per_m_k": 1.36, "its_standard_error_over_the_cells": 0.04, "by_cell_at_300_k_w_per_m_k": {"1": 1.23, "2": 1.34, "3": 1.3, "4": 1.47, "5": 1.42, "6": 1.42}, "thermal_diffusivity_at_300_k_mm2_per_s": 0.563, "by_temperature_w_per_m_k": {"100 K": 0.524, "150 K": 0.826, "200 K": 1.06, "250 K": 1.24, "300 K": 1.36, "400 K": 1.53, "500 K": 1.63, "600 K": 1.69}, "notes_on_the_results": {"cautions": ["In cells 4, 5 and 6, halving or doubling the Gaussian changes the value at 100 K by 11%."]}}, "minimum_thermal_conductivity": {"method": "Cahill and Pohl's formula, for comparison, with the speeds of sound from Voigt's averages of VASP's r²SCAN+rVV10 elastic constants. For those a learned potential proposed how the ions follow a strain.", "known_error": "For about 75 oxides and nitrides, the value at 300 K was a median 1.0 times the measured one, and 0.7 to 1.6 for eight in ten. Such cells' Young's moduli average about a fifth under the measured ones, so the speeds are probably a tenth low.", "longitudinal_and_transverse_speeds_km_per_s": [8.02, 4.43], "at_300_k_w_per_m_k": 1.5, "at_high_temperature_w_per_m_k": 2.0}, "thermodynamics": {"method": "Our harmonic sums over the same r²SCAN+rVV10 modes of our DFT code, at constant volume.", "known_error": "They weren't checked against measurements. They leave out anharmonicity, expansion, the glass transition and the configurational entropy.", "heat_capacity_j_per_g_k": {"100 K": 0.225, "150 K": 0.4, "200 K": 0.558, "250 K": 0.691, "300 K": 0.799, "400 K": 0.952, "500 K": 1.05, "600 K": 1.11}, "vibrational_entropy_at_300_k_j_per_k_and_mole_of_atoms": 12.4, "zero_point_energy_mev_per_atom": 99.3}, "vibrations": {"method": "Our sums over the same harmonic r²SCAN+rVV10 modes and Allen–Feldman diffusivities of our DFT code, with the cells pooled. A participation ratio is 1 where all atoms share a mode's energy equally.", "known_error": "They weren't checked against measurements. In four cells of various glasses, VASP's wavenumbers agreed within about 5 cm⁻¹ (root mean square). So small a cell describes the lowest band poorly, and overstates a localised mode's participation ratio.", "columns": ["per cent of the modes", "their mean diffusivity in mm²/s", "per cent of the conductivity at 300 K", "their mean participation ratio at Γ", "per cent of the infrared intensity at Γ, by the Born charges of every cell"], "by_wavenumber_per_cm": {"0 to 100": [2.1, 1.386, 8.5, 0.33, 0.2], "100 to 200": [10.0, 0.778, 21.5, 0.45, 1.3], "200 to 300": [13.5, 0.653, 22.7, 0.48, 3.5], "300 to 400": [13.6, 0.565, 17.8, 0.47, 7.6], "400 to 500": [11.5, 0.509, 11.8, 0.45, 9.6], "500 to 600": [11.1, 0.425, 7.9, 0.43, 13.3], "600 to 700": [11.0, 0.325, 4.9, 0.37, 16.5], "700 to 800": [9.6, 0.269, 2.9, 0.3, 13.9], "800 to 900": [6.9, 0.241, 1.4, 0.22, 10.4], "900 to 1000": [3.8, 0.179, 0.5, 0.12, 3.9], "1000 to 1100": [2.3, 0.081, 0.1, 0.06, 2.9], "1100 to 1200": [1.0, 0.075, 0.0, 0.04, 3.2], "1200 to 1300": [1.1, 0.079, 0.0, 0.04, 3.5], "1300 to 1400": [0.8, 0.066, 0.0, 0.03, 3.0], "1400 to 1500": [1.2, 0.118, 0.0, 0.04, 5.5], "1500 to 1600": [0.5, 0.082, 0.0, 0.03, 1.8]}}, "dielectric_response": {"method": "Perturbation theory in r²SCAN+rVV10 by our DFT code, on a shifted 2×2×2 mesh, with the ions' part from the harmonic modes at Γ. One soft mode can dominate that part in a cell, so these are medians over every cell.", "known_error": "These weren't themselves checked against measurements. In 356 oxide cells both constants were a median 2% above those of a method in VASP, whose static constant erred by about 25% against measured oxides. That one was 1.6 to 1.8 times too high for five of nine films with much La or Zr, and only 0.4 to 0.6 of the four highest measured constants, those of Nb₂O₅, SrTa₂O₆, LaLuO₃ and a bismuth borate.", "electronic_dielectric_constant": 2.74, "static_dielectric_constant": 7.57, "mean_born_charges_e": {"Al": 2.79, "B": 2.23, "O": -1.79}}, "run_times": ["r²SCAN+rVV10 relaxation, perturbation theory with a field and Allen–Feldman sums in our DFT code, 6 runs (100 atoms): 303 to 328 s each on 16 vCPUs (AMD EPYC)."]}